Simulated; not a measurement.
{"formula": "C12H10CuIN4", "space_group": "P-1", "property": "band gap", "method": {"name": "HSE06, without phonons or spin–orbit coupling, but for the values that name the coupling", "program": "dft", "known_error": ""}, "notes": ["HSE06's band edges were sought on its k-mesh, at points where the ground state's bands lie at or near their edges, and where its own levels pointed to a narrower gap. So a place that symmetry doesn't fix is usually taken from those bands, and is only rough.", "The change that spin–orbit coupling makes to the gap is from HSE06 made self-consistent with it.", "Coordinates of k are in the reciprocal axes of the conventional cell.", "The remaining notes are on the crystal's structure and ground state.", "r²SCAN binds monovalent Cu in halides too weakly against divalent Cu and the metal, by 0.3 to 0.5 eV for each Cu atom in our tests against measurement. So it makes the real CuCl, CuBr and CuI unstable, and halides with less Cu too stable."], "values": {"band_gap_eV": 3.34, "gap_type": "indirect, but nearly direct", "valence_top_at": "zone-boundary point k = (0, 0.5, 0)", "conduction_bottom_at": "near k = (−0.18, 0.06, 0.53)", "least_direct_gap_eV": 3.35, "least_direct_gap_at": "near k = (−0.22, 0.03, 0.57)", "band_gap_with_spin_orbit_eV": 3.3, "least_direct_gap_with_spin_orbit_eV": 3.32}, "structure": {"cell": {"a": 7.8, "b": 9.56, "c": 9.961, "alpha": 105.58, "beta": 104.29, "gamma": 110.02}, "sites": [["Cu", "2i", 0.0863, 0.1601, 0.1528], ["C", "2i", 0.0835, 0.3485, 0.9608], ["C", "2i", 0.1437, 0.0369, 0.396], ["C", "2i", 0.1743, 0.3933, 0.8684], ["C", "2i", 0.2125, 0.9332, 0.4317], ["C", "2i", 0.2777, 0.973, 0.238], ["C", "2i", 0.2872, 0.2421, 0.9599], ["C", "2i", 0.3216, 0.6596, 0.3724], ["C", "2i", 0.3738, 0.7776, 0.3138], ["C", "2i", 0.4008, 0.5492, 0.3537], ["C", "2i", 0.4272, 0.3307, 0.7846], ["C", "2i", 0.4724, 0.447, 0.7232], ["C", "2i", 0.5007, 0.2164, 0.7643], ["N", "2i", 0.1547, 0.2542, 0.0168], ["N", "2i", 0.1836, 0.0598, 0.2743], ["N", "2i", 0.2987, 0.8937, 0.331], ["N", "2i", 0.304, 0.3244, 0.8681], ["H", "2i", 0.0297, 0.6257, 0.01], ["H", "2i", 0.0716, 0.0991, 0.4494], ["H", "2i", 0.1586, 0.4663, 0.8047], ["H", "2i", 0.2147, 0.8891, 0.5209], ["H", "2i", 0.2204, 0.6521, 0.4306], ["H", "2i", 0.3232, 0.959, 0.1433], ["H", "2i", 0.3747, 0.1794, 0.9847], ["H", "2i", 0.3581, 0.455, 0.3965], ["H", "2i", 0.4157, 0.5366, 0.7387], ["H", "2i", 0.453, 0.1187, 0.802], ["I", "2i", 0.206, 0.7897, 0.7903]], "relaxed_in": "r²SCAN+rVV10", "starting_structure": "a measured one from the Crystallography Open Database"}, "ground_state": {"method": "r²SCAN+rVV10", "program": "dft", "energy_above_hull_meV_per_atom": 216, "band_gap_eV": 2.14, "band_gap_with_spin_orbit_eV": 2.12, "magnetic_order": "none"}, "notes_on_the_results": {"notes": ["The remaining notes are on the crystal's structure and ground state.", "Its volume ends 6% smaller than in the measured structure from which it began. The calculation leaves out thermal and zero-point expansion."]}, "run_times": {"this_property": ["HSE06 single point with band energies (56 atoms, 18 k-points, bands at 9 k-points): 30 s on 32 vCPUs (AMD EPYC).", "HSE06 single point with band energies (56 atoms, 8 k-points, bands at 3 k-points): 74 s on 16 vCPUs (Intel Xeon).", "HSE06+SOC single point with band energies (56 atoms, 8 k-points, bands at 3 k-points): 3.4 min on 32 vCPUs (AMD EPYC).", "Together these used 2.4 vCPU-hours."]}}